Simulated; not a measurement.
{"formula": "TiO2", "space_group": "I4_1/amd", "property": "Seebeck coefficient against doping and temperature", "of": {"carriers": "holes"}, "method": {"name": "Boltzmann equation at a constant relaxation time, on r²SCAN's bands with spin–orbit coupling", "program": "The DFT code and BoltzTraP2 26.3.1", "known_error": "In our only tests with gaps over 1 eV in r²SCAN, on three oxides and TiCoSb, whose gaps reach 2.2 eV, it fell short of all 14 measured coefficients, typically by a third."}, "notes": ["BoltzTraP2 interpolated the bands from 211 k-points that symmetry leaves distinct, and misses further points near the edges by about 2 meV.", "Each mass is that of one parabolic band with as many holes and the same conductivity or Seebeck coefficient.", "The values without an axis are for grains of all orientations side by side.", "While one sign of carrier conducts, the coefficient depends on how the relaxation time changes with energy, and not on its length. The second set of values has scattering in proportion to the density of states, which in doped crystals missed measurements by more, nearly always falling short, and sometimes had the wrong sign.", "Doping only moves the Fermi level in the static crystal's bands, which is crude at 10²¹ per cm³. Phonon drag and polarons are left out, and whether the crystal can be so doped or so heated isn't calculated.", "The remaining notes are on the crystal's structure and ground state.", "The gap in r²SCAN is typically 20 to 30% too narrow, by our tests."], "caution": "Some of these results are doubtful; see the notes after them.", "values": {"net_doping_per_cm3": [1e+18, 1e+19, 1e+20, 1e+21], "seebeck_coefficient_microvolt_per_K": {"300 K": [675, 477, 283, 120], "600 K": [786, 588, 391, 208], "900 K": [849, 651, 453, 262]}, "seebeck_coefficient_with_scattering_by_density_of_states_microvolt_per_K": {"300 K": [618, 420, 226, 65], "600 K": [712, 514, 317, 137], "900 K": [777, 578, 381, 194]}, "seebeck_coefficient_by_axis_microvolt_per_K": {"a": {"300 K": [682, 484, 291, 137], "600 K": [812, 614, 417, 235], "900 K": [873, 675, 477, 284]}, "c": {"300 K": [668, 469, 274, 100], "600 K": [747, 549, 351, 161], "900 K": [797, 598, 400, 207]}}, "conductivity_over_relaxation_time_1e18_per_ohm_m_s": {"300 K": [0.016, 0.16, 1.6, 14], "600 K": [0.014, 0.14, 1.4, 13], "900 K": [0.012, 0.12, 1.2, 12]}, "conductivity_over_relaxation_time_by_axis_1e18_per_ohm_m_s": {"a": {"300 K": [0.013, 0.13, 1.3, 12], "600 K": [0.012, 0.12, 1.2, 12], "900 K": [0.012, 0.12, 1.2, 12]}, "c": {"300 K": [0.023, 0.23, 2.3, 19], "600 K": [0.016, 0.16, 1.6, 14], "900 K": [0.012, 0.12, 1.2, 10]}}, "fermi_level_below_the_valence_band_top_eV": {"300 K": [-0.14, -0.08, -0.02, 0.07], "600 K": [-0.34, -0.22, -0.1, 0.03], "900 K": [-0.57, -0.39, -0.21, -0.02]}, "conductivity_mass_in_electron_masses": {"300 K": [1.7, 1.7, 1.8, 2.0], "600 K": [2.1, 2.1, 2.1, 2.2], "900 K": [2.3, 2.3, 2.3, 2.4]}, "seebeck_mass_in_electron_masses": {"300 K": [4.1, 4.1, 4.1, 4.5], "600 K": [4.8, 4.8, 4.9, 5.2], "900 K": [5.2, 5.2, 5.2, 5.4]}, "highest_power_factor_over_relaxation_time_1e10_W_per_m_K2_s": {"300 K": 21, "600 K": 56, "900 K": 81}, "doping_at_that_power_factor_per_cm3": {"300 K": 1e+21, "600 K": 1e+21, "900 K": 1e+21}, "seebeck_coefficient_at_that_power_factor_microvolt_per_K": {"300 K": 120, "600 K": 208, "900 K": 262}, "gap_of_these_bands_eV": 2.53}, "structure": {"origin_choice": 2, "cell": {"a": 3.778, "c": 9.584}, "sites": [["Ti", "4a", 0, 0.75, 0.125], ["O", "8e", 0, 0.25, 0.0823]], "relaxed_in": "r²SCAN", "starting_structure": "a measured one from the Crystallography Open Database"}, "ground_state": {"method": "r²SCAN", "program": "dft", "energy_above_hull_meV_per_atom": 0, "magnetic_order": "none"}, "notes_on_the_results": {"notes": ["The bands have a gap of 2.53 eV, against a gap of 2.53 eV without spin–orbit coupling.", "Within 0.3 eV of their top, the valence bands have maxima at a point near k = (0.44, 0.44, 0) (4 valleys) and at the zone-boundary point k = (0, 0, 1) (one valley, shared by 2 bands, 0.12 eV lower). Here k is in the reciprocal axes of the conventional cell. Valleys with a barrier of under 15 meV between them count as one.", "The highest power factor is sought among the dopings of 10¹⁷ to 10²¹ per cm³ that give the coefficient the carriers' own sign, and leave the Fermi level within 0.5 eV of the gap. At 300, 600 and 900 K it is still rising at one of those limits."]}, "run_times": {"this_property": ["r²SCAN+SOC single point with band energies, 2 runs (6 atoms, 147 k-points): 32 s (bands at 52 k-points) and 35 s (bands at 65 k-points) on 4 vCPUs (Intel Xeon).", "r²SCAN+SOC single point with band energies (6 atoms, 147 k-points, bands at 134 k-points): 19 s on 16 vCPUs (AMD EPYC).", "BoltzTraP2, band interpolation and Boltzmann transport (6 atoms, 8 bands, 211 irreducible k-points): 11 s on 4 vCPUs (AMD EPYC).", "BoltzTraP2, band interpolation and search for valleys (6 atoms, 8 bands, 211 irreducible k-points): 5 s on 4 vCPUs (AMD EPYC).", "Together these used 11 vCPU-minutes."]}}